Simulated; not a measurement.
{"formula": "Pt2InGa", "space_group": "Pmmn", "property": "electric field gradients and quadrupole couplings", "method": {"name": "r²SCAN", "program": "dft", "known_error": "These runs use's own PAW data, which differ from the ground state's."}, "notes": ["The gradients are for atoms at rest. Vzz is the tensor's principal value of largest size. A coupling is the size of eQVzz/h, for the isotope's tabulated quadrupole moment Q (Stone, IAEA, INDC(NDS)-0833, 2021).", "Spin–orbit coupling is left out, which can move the gradients at and beside Pt and In. In our tests it moved some heavy elements' by next to nothing, and Bi's in Bi₂Se₃ by over half.", "We haven't compared a gradient at Pt with measurement, so the known error doesn't cover it."], "caution": "Some of these results are doubtful; see the notes after them.", "values": {"sites": {"Pt": {"Vzz_1e21_V_per_m2": -35.3, "asymmetry": 0.06, "Vzz_axis": "along b (towards a neighbouring Pt)"}, "In": {"Vzz_1e21_V_per_m2": 8.36, "asymmetry": 0.71, "isotope": "115In", "quadrupole_coupling_size_MHz": 156, "highest_NQR_line_MHz": 24.9}, "Ga": {"Vzz_1e21_V_per_m2": -4.23, "asymmetry": 0.12, "isotope": "69Ga", "quadrupole_coupling_size_MHz": 17.5, "highest_NQR_line_MHz": 8.76}}}, "structure": {"origin_choice": 2, "cell": {"a": 3.954, "b": 5.567, "c": 6.676}, "sites": [["Pt", "4e", 0.25, 0.5007, 0.2183], ["In", "2a", 0.25, 0.25, 0.5775], ["Ga", "2b", 0.25, 0.75, 0.8972]], "relaxed_in": "r²SCAN", "starting_structure": "a calculated one from the Open Quantum Materials Database"}, "ground_state": {"method": "r²SCAN", "program": "dft", "energy_above_hull_meV_per_atom": 0, "magnetic_order": "none"}, "notes_on_the_results": {"notes": ["By Löwdin's projections in the DFT code, Pt's d orbitals hold 9.05 electrons, and dxy + dx²−y² − (dxz + dyz)/2 − dz² is +0.10, with z along the axis of Vzz. These counts move charge from anions to cations, so they compare only between sites with like neighbours, and to about 0.03 electron. A positive imbalance makes Vzz more positive, but uneven p orbitals, which aren't counted, often outweigh it.", "The gradient at Pt is what is left of large parts that cancel.", "At In and Ga, a coarser mesh of k-points may change the gradient by up to a quarter, or by 0.04 × 10²¹ V/m² where it is small."]}, "run_times": {"this_property": ["r²SCAN single point with electric field gradients (8 atoms, 2,700 k-points): 2.2 min on 4 vCPUs (Intel Xeon).", "r²SCAN single point with electric field gradients on a coarser k-mesh as a check (8 atoms, 1,232 k-points): 25 s on 4 vCPUs (Intel Xeon).", "r²SCAN single point (8 atoms, 600 k-points): 33 s on 4 vCPUs (AMD EPYC).", "Together these used 13 vCPU-minutes."]}}